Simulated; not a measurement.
{"formula": "La4SiBiN", "space_group": "Cmcm", "property": "relaxed structure and formation energy", "method": {"name": "r²SCAN+rVV10", "program": "dft", "known_error": "On compounds with a large volume per atom in our tests, it missed measured formation enthalpies by 0.06 eV per atom and volumes by 1.7% on average. Its competing phases and elements may have used any of our builds. Put on one zero, their energies agreed within 0.13 meV per atom in nine of ten, but about one magnetic run in fifty ended in another state."}, "notes": ["The values with spin–orbit coupling rest on a further run, with no atom moved and the spins started along c. All the others leave it out.", "The hull is built from a list of measured and predicted phases of these elements, in the same method. Most of those were relaxed by a learned potential and then loosely by DFT, which in a few left the potential's cell as it was.", "Without spin–orbit coupling, which lowers free atoms of Tl, Pb, Bi and Po, the cohesive energy is too high.", "The states at the Fermi level are averaged over about 0.1 eV.", "A label such as La1 counts that element's sites, in the structure's order.", "Our list of phases has no other structure of this formula, so none was compared.", "r²SCAN+rVV10 can give a metal moments that are too large, or that the real one lacks, and can choose the wrong order."], "structure": {"cell": {"a": 6.81, "b": 17.468, "c": 6.803}, "sites": [["La", "4c", 0, 0.0646, 0.25], ["La", "4c", 0, 0.4158, 0.25], ["La", "8d", 0.25, 0.25, 0], ["Si", "4c", 0, 0.8852, 0.25], ["Bi", "4c", 0, 0.6081, 0.25], ["N", "4c", 0, 0.2794, 0.25]], "relaxed_in": "r²SCAN+rVV10", "before_relaxation": {"source": "a calculated one from the Alexandria database", "space_group": "Cmcm", "cell": {"a": 6.846, "b": 17.47, "c": 6.849}, "sites": [["La", "4c", 0, 0.0629, 0.25], ["La", "4c", 0, 0.4147, 0.25], ["La", "8d", 0.25, 0.25, 0], ["Si", "4c", 0, 0.8845, 0.25], ["Bi", "4c", 0, 0.6075, 0.25], ["N", "4c", 0, 0.2793, 0.25]]}}, "values": {"formation_energy_eV_per_atom": -1.042, "energy_above_hull_meV_per_atom": 88, "cohesive_energy_eV_per_atom": 5.2, "band_gap_eV": 0.0, "states_at_fermi_level_per_eV_per_atom": 0.53, "unenhanced_sommerfeld_coefficient_mJ_per_K2_per_mol_of_atoms": 1.24, "density_g_per_cm3": 6.62, "volume_Å3_per_atom": 28.9, "magnetic_order": "ferromagnetic", "kind_of_order_is_decided_in_this_method": true, "net_moment_μB_per_formula_unit": 1.26, "formation_energy_with_spin_orbit_eV_per_atom": -1.036, "band_gap_with_spin_orbit_eV": 0.0, "states_at_fermi_level_with_spin_orbit_per_eV_per_atom": 0.53, "dimensions_of_bonding": 3, "is_polar": false, "nearest_neighbours_Å": {"La–N": 2.38, "La–Si": 3.13, "La–Bi": 3.36}, "neighbours": {"La1": "3 Si (1 at 3.13 and 2 at 3.51 Å), 2 Bi at 3.49 Å and 6 La (4 at 4.04 and 2 at 4.08 Å)", "La2": "1 N at 2.38 Å, 3 Bi (1 at 3.36 and 2 at 3.43 Å), 2 Si at 3.45 Å and 4 La at 3.77 Å", "La3": "2 N at 2.46 Å (180° apart), 2 Si at 3.37 Å, 8 La at 3.40 to 4.04 Å and 2 Bi at 3.45 Å", "Si": "9 La at 3.13 to 3.51 Å", "Bi": "9 La at 3.36 to 3.49 Å", "N": "5 La (1 at 2.38 and 4 at 2.46 Å) [NLa₅ square pyramid]"}, "lowest_mixture_of_other_formulas": [{"formula": "La2BiN", "space_group": "P4/nmm", "share_of_atoms": 0.381, "formation_energy_eV_per_atom": -1.521, "structure_is_from": "the Materials Project"}, {"formula": "La5Si3", "space_group": "I4/mcm", "share_of_atoms": 0.318, "formation_energy_eV_per_atom": -0.685, "structure_is_from": "the Materials Project"}, {"formula": "La5SiBi2", "space_group": "Pnma", "share_of_atoms": 0.191, "formation_energy_eV_per_atom": -0.944, "structure_is_by_analogy": true}, {"formula": "La4N3", "space_group": "R-3m", "share_of_atoms": 0.111, "formation_energy_eV_per_atom": -1.388, "structure_is_from": "OQMD"}], "energy_above_that_mixture_meV_per_atom": 88}, "notes_on_the_results": {"notes": ["DFT reaches this structure both by itself and after a learned potential has taken the relaxation's first steps. No distortion of lower symmetry was looked for, except any that an order of spins or orbitals brings, so the crystal may be unstable against one.", "The formation energy is relative to double hcp La, diamond Si, rhombohedral Bi and N₂ molecules."]}, "run_times": {"relaxation_and_ground_state": ["The learned potential PET-MAD, first guess at the structure, which DFT may not use (14 atoms): 14 s on 4 vCPUs (AMD EPYC).", "r²SCAN+rVV10 single point, 2 runs (14 atoms, spin-polarised): 31 s (36 k-points) and 35 s (24 k-points) on 4 vCPUs (AMD EPYC).", "r²SCAN+rVV10 single point, 15 runs: from 11 s (14 atoms, 120 k-points, spin-polarised, light settings) to 4.1 min (56 atoms, 36 k-points, spin-polarised, light settings) on 16 vCPUs, summing to 15 min.", "r²SCAN+rVV10 relaxation, 3 runs (spin-polarised): from 17 s (14 atoms, 36 k-points, 4 steps) to 80 s (14 atoms, 120 k-points, 6 steps) on 16 vCPUs, summing to 2.5 min.", "r²SCAN+rVV10 single point with band energies (14 atoms, 200 k-points, bands at 102 k-points, spin-polarised): 1.8 min on 16 vCPUs (Intel Xeon).", "r²SCAN+rVV10 single point with density of states (14 atoms, 75 k-points, 600-point k-mesh for the density of states, spin-polarised): 62 s on 16 vCPUs (Intel Xeon).", "r²SCAN+rVV10+SOC single point with density of states (14 atoms, 75 k-points, 600-point k-mesh for the density of states): 3.0 min on 16 vCPUs (Intel Xeon).", "Together these used 6.2 vCPU-hours."]}}